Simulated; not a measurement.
{"formula": "C16H10F2N2", "space_group": "P2_1/c", "property": "relaxed structure and formation energy", "method": {"name": "r²SCAN+rVV10", "program": "dft", "known_error": "On molecular and organic crystals with hydrogen in our tests, none with a Hubbard U, it put 14 formation energies 0.1 eV per atom below their measured enthalpies, and made volumes 5% too small, on average. Its competing phases and elements may have used any of our builds. Put on one zero, their energies agreed within 0.13 meV per atom in nine of ten, but about one magnetic run in fifty ended in another state."}, "notes": ["A learned potential took the relaxation's first steps, and DFT finished it. No distortion of lower symmetry was looked for, except any that an order of spins or orbitals brings, so the crystal may be unstable against one.", "The hull is built from a list of measured and predicted phases of these elements, in the same method. Most of those were relaxed by a learned potential and then loosely by DFT, which in a few left the potential's cell as it was.", "The formation energy leaves out zero-point energy, which matters with so much hydrogen.", "The cohesive energy is relative to free atoms, and not to free molecules.", "An organic compound can lie far above the hull and still keep, since its bonds change only over high barriers.", "The groups are judged by their atoms' distances, and leave out bonds to metals.", "A label such as C1 counts that element's sites, in the structure's order.", "The formation energy is relative to graphite, H₂ molecules, N₂ molecules and F₂ molecules.", "Our list of phases has no other structure of this formula, so none was compared.", "In a crystal of molecules, the gap in r²SCAN+rVV10 was typically 35 to 45% narrower than by G₀W₀ in our tests."], "values": {"formation_energy_eV_per_atom": -0.104, "energy_above_hull_meV_per_atom": 303, "cohesive_energy_eV_per_atom": 5.37, "band_gap_eV": 2.56, "gap_is_direct": false, "least_direct_gap_eV": 2.95, "density_g_per_cm3": 1.59, "volume_Å3_per_atom": 9.37, "magnetic_order": "none", "covalent_groups_of_non_metals_per_formula_unit": {"C16H10F2N2": 1}, "dimensions_of_bonding": 0, "is_polar": false, "nearest_neighbours_Å": {"C–H": 1.08, "C–N": 1.32, "C–F": 1.36, "C–C": 1.38}, "neighbours": {"C1": "1 H at 1.08 Å, 1 N at 1.32 Å and 1 C at 1.40 Å (N–C–C 122°)", "C2": "1 N at 1.34 Å and 2 C at 1.40 and 1.47 Å", "C3, C5, C7 and C8": "1 H at 1.08 Å and 2 C at 1.38 to 1.40 Å (C–C–C 118 to 121°)", "C4": "3 C (1 at 1.39, 1 at 1.40 and 1 at 1.47 Å)", "C6": "1 F at 1.36 Å and 2 C at 1.38 and 1.39 Å", "H1, H2, H3, H4 and H5": "1 C at 1.08 Å", "N": "2 C at 1.32 and 1.34 Å (118° apart)", "F": "1 C at 1.36 Å"}, "lowest_mixture_of_other_formulas": [{"formula": "C", "share_of_atoms": 0.517}, {"formula": "NH4F", "space_group": "P-43m", "share_of_atoms": 0.4, "formation_energy_eV_per_atom": -0.962, "structure_is_from": "our own calculations"}, {"formula": "CH4", "space_group": "I-43m", "share_of_atoms": 0.083, "formation_energy_eV_per_atom": -0.258, "structure_is_from": "the Materials Project"}], "energy_above_that_mixture_meV_per_atom": 303}, "structure": {"cell": {"a": 3.672, "b": 11.529, "c": 13.289, "beta": 92.41}, "sites": [["C", "4e", 0.0248, 0.1125, 0.0209], ["C", "4e", 0.0933, 0.5338, 0.4069], ["C", "4e", 0.1279, 0.0146, 0.726], ["C", "4e", 0.1811, 0.5663, 0.3038], ["C", "4e", 0.2026, 0.5124, 0.1275], ["C", "4e", 0.3168, 0.6744, 0.2768], ["C", "4e", 0.337, 0.6214, 0.1041], ["C", "4e", 0.3975, 0.7036, 0.1795], ["H", "4e", 0.0206, 0.0989, 0.7449], ["H", "4e", 0.0514, 0.2041, 0.0378], ["H", "4e", 0.1543, 0.0518, 0.5689], ["H", "4e", 0.3977, 0.6431, 0.0272], ["H", "4e", 0.511, 0.7119, 0.6633], ["N", "4e", 0.1168, 0.0793, 0.93], ["F", "4e", 0.385, 0.7447, 0.8496]], "relaxed_in": "r²SCAN+rVV10", "before_relaxation": {"source": "a measured one from the Crystallography Open Database", "space_group": "P2_1/c", "cell": {"a": 3.801, "b": 11.882, "c": 13.31, "beta": 90.41}, "sites": [["C", "4e", 0.0532, 0.1068, 0.0214], ["C", "4e", 0.0882, 0.5354, 0.4074], ["C", "4e", 0.1446, 0.0064, 0.7266], ["C", "4e", 0.1765, 0.5702, 0.3041], ["C", "4e", 0.2222, 0.5236, 0.1289], ["C", "4e", 0.2938, 0.6755, 0.2782], ["C", "4e", 0.338, 0.6302, 0.1076], ["C", "4e", 0.3766, 0.7076, 0.1824], ["H", "4e", 0.0699, 0.0793, 0.7404], ["H", "4e", 0.0743, 0.1826, 0.0374], ["H", "4e", 0.1957, 0.0287, 0.5774], ["H", "4e", 0.3904, 0.6498, 0.0418], ["H", "4e", 0.4565, 0.72, 0.6688], ["N", "4e", 0.143, 0.0727, 0.9296], ["F", "4e", 0.3393, 0.7464, 0.8521]]}}, "measured": ["Measured at an unlisted temperature: a = 3.801 Å, b = 11.882 Å, c = 13.310 Å and β = 90.41° (Chen et al., Organic & biomolecular chemistry, 2013; COD 7153086). The relaxed volume is 6.5% smaller. In the measured cell, the relaxed fractional coordinates put every atom but H within 0.18 Å of its measured place, and every H within 0.34 Å. A measured place of H is often rough, above all where it was found with X-rays, which hardly see H and put it too near the atom that it is bonded to."], "notes_on_the_results": {"notes": ["Its volume ends 7% smaller than in the measured structure from which it began. The calculation leaves out thermal and zero-point expansion.", "The strongest bonds, judged by their lengths, form separate C₁₆H₁₀N₂F₂ groups, and the shortest contact between those is H–H at 2.37 Å. Between atoms other than H it is C–F at 3.17 Å.", "The NH₄F in the mixture lies 11 meV per atom below a measured form, which is in space group P6_3mc (COD 2107259).", "No moments survive from a start with parallel spins.", "The band gap is indirect, from the zone-boundary point k = (0, 0.5, 0.5) to the zone-boundary point k = (0.5, 0, 0). The least direct gap lies at the zone-boundary point k = (0, 0.5, 0.5). Here k is in the reciprocal axes of the conventional cell."]}, "run_times": {"relaxation_and_ground_state": ["The learned potential PET-MAD, first guess at the structure, which DFT may not use (60 atoms): 31 s on 4 vCPUs (AMD EPYC).", "r²SCAN+rVV10 single point (60 atoms, 20 k-points, spin-polarised): 15 s on 16 vCPUs (AMD EPYC).", "r²SCAN+rVV10 relaxation, 3 runs (60 atoms): from 10 s (20 k-points, 2 steps) to 23 s (20 k-points, 14 steps) on 16 vCPUs (AMD EPYC), summing to 49 s.", "r²SCAN+rVV10 single point with band energies, 3 runs (60 atoms, 20 k-points): from 13 s (bands at 39 k-points) to 19 s (bands at 69 k-points) on 16 vCPUs (AMD EPYC), summing to 46 s.", "Together these used 31 vCPU-minutes."]}}